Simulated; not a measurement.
{"material": "BaNb7O9", "space_group": "P4/mmm (123)", "method": "Plane-wave PAW DFT in our DFT code, on a perfect, fully ordered crystal, which may really be disordered, or stable only at another pressure or temperature. The main method, r²SCAN, relaxed it at 0 K within its space group, and searched its primitive cell for a lower electronic or magnetic state. Its Fermi surface is in r²SCAN, PBEsol, LAK (the meta-GGA of Lebeda, Aschebrock and Kümmel), HSE06 and r²SCAN with spin–orbit coupling, all from that structure and any moments, with no further search. Spin–orbit coupling is left out unless it's named. The interpolated bands were cut into sheets at a row of energies, for a thermal mean at 295 K, and Chambers's formula was summed over the electrons' semiclassical orbits on them, without magnetic breakdown. Except in any section on phonons, the scattering isn't calculated. Every state is assumed to have either the same mean free path λ or the same relaxation time, whose size then cancels from the weak-field Hall coefficient.", "definitions": "The Hall tensor R is that of E = (R B) × J, and is negative for electrons. Its mean is a third of its trace. The Hall density is 1/|eR|, from that mean, and counts the carriers only for a single round pocket. ρλ is the resistivity times an equal path, and its mean is that of the mean conductivity. The Hall mobility is the size of the mean R over the mean resistivity, so in an anisotropic metal it mixes directions. It's left out where the anisotropy is extreme, or puts it above the mobility for every choice of axes. The ballistic conductance is per area of the named plane. x lies along a, y in the plane of a and b, and z at right angles to both.", "tests": "Our tests, as shares of a Hall tensor's largest component (or of 0.5e-10 m³/C, if that is more), for assumed scattering: in the main method, finer meshes and sheets moved about 4,000 metals' tensors at 0 K by a median 0.3%, about one in 100 by over 10%, and the worst by 56%. Our own sum over the triangles stands in for the orbits where the usual sheets failed, where ρλ differs over tenfold between directions, or where the tensors at 0 and 295 K lie very far apart. In PBEsol, VASP with BoltzTraP2 repeated 131 cells of up to 8 atoms within a median 2.5% for equal paths and 5% for equal times, though a tenth were over about 20% off, and the worst 73%. The finer settings moved the mean transverse magnetoresistance at 100 T nm by a median 0.3% of itself and up to 20%, where it's over 0.001%. HSE06's k-mesh is twice as coarse as the others', and neither it nor the phonons' meshes were tested.", "lab_check": "Our Hall coefficients missed their lab check, which was fixed beforehand for equal paths. In 15 nonmagnetic compounds at room temperature, two of them silicides and none an aluminide, the main method's differed from the measured ones by a median 59%, with one sign wrong, and 5 of 14 elements' signs were wrong too. For equal times the compounds' differed by 57%, with no sign wrong. With the phonons' own scattering they differed by 39%, with no sign wrong, in the 14 that gave a value. Most of the measurements are of films or were read off figures, and three doubtful ones were left out. Other studies of three of our worst misses, which we looked for only afterwards, differ from those used by up to tenfold and lie nearer to ours, so these figures may overstate our errors up to twofold.", "doubts": ["Some of these results are doubtful; see the notes after them."], "with_the_phonons'_scattering": "Its phonons weren't calculated, so its stability is unchecked too.", "Hall_coefficient_at_295_K_for_assumed_scattering_1e-10_m3_C": {"r²SCAN": {"equal_mean_free_paths": {"field along a": 5.37, "field along c": -6.1, "mean": 1.55}, "equal_relaxation_times": {"field along a": 1.15, "field along c": -2.45, "mean": -0.047}}, "PBEsol": {"equal_mean_free_paths": {"field along a": 2.6, "field along c": -4.04, "mean": 0.39}, "equal_relaxation_times": {"field along a": 2.23, "field along c": -1.55, "mean": 0.973}}, "LAK": {"equal_mean_free_paths": {"field along a": 5.0, "field along c": -7.21, "mean": 0.934}, "equal_relaxation_times": {"field along a": -1.48, "field along c": -2.85, "mean": -1.93}}, "HSE06": {"equal_mean_free_paths": {"field along a": 2.92, "field along c": -8.05, "mean": -0.737}, "equal_relaxation_times": {"field along a": -6.45, "field along c": -2.47, "mean": -5.12}}, "r²SCAN with spin–orbit coupling": {"equal_mean_free_paths": {"field along a": 4.09, "field along c": -5.26, "mean": 0.975}, "equal_relaxation_times": {"field along a": 0.988, "field along c": -1.88, "mean": 0.031}}}, "its_mean_for_equal_paths": {"sign": "The methods disagree on its sign.", "range_across_methods_1e-10_m3_C": 2.29, "as_percent_of_their_mean_size": 250.0, "equal_times_give_the_opposite_sign_in": ["LAK"]}, "from_that_mean": {"r²SCAN": {"sign": "as of holes", "Hall_density_1e22_per_cm3": 4.04, "Hall_density_per_atom": 0.521, "Hall_mobility_for_each_nm_of_path_cm2_V_s": 0.577}, "r²SCAN with spin–orbit coupling": {"sign": "as of holes", "Hall_density_1e22_per_cm3": 6.4, "Hall_density_per_atom": 0.827, "Hall_mobility_for_each_nm_of_path_cm2_V_s": 0.356}}, "by_band_in_r²SCAN_for_equal_paths": {"about": "The bands near the Fermi level, upwards in energy, but for those with next to no part. Two that a screw axis sticks together on a face of the zone count as one.", "bands": [{"percent_of_the_conductivity": 6.2, "part_of_the_mean_Hall_coefficient_1e-10_m3_C": 2.65}, {"percent_of_the_conductivity": 16.5, "part_of_the_mean_Hall_coefficient_1e-10_m3_C": 0.693}, {"percent_of_the_conductivity": 44.3, "part_of_the_mean_Hall_coefficient_1e-10_m3_C": 4.96}, {"percent_of_the_conductivity": 25.2, "part_of_the_mean_Hall_coefficient_1e-10_m3_C": -5.98}, {"percent_of_the_conductivity": 7.8, "part_of_the_mean_Hall_coefficient_1e-10_m3_C": -0.771}]}, "magnetoresistance": {"about": "The rise of the resistivity in a field, in % and to no finer than 0.001, for equal paths. It depends only on the field times the path. A mean is over fields and currents along x, y and z. These values have no lab check.", "transverse_mean": {"r²SCAN": {"100 T nm": 2.0, "1000 T nm": 68.0}, "PBEsol": {"100 T nm": 1.7, "1000 T nm": 55.0}, "LAK": {"100 T nm": 2.2, "1000 T nm": 77.0}, "HSE06": {"100 T nm": 2.5, "1000 T nm": 83.0}, "r²SCAN with spin–orbit coupling": {"100 T nm": 1.8, "1000 T nm": 68.0}}, "longitudinal_mean": {"r²SCAN": {"100 T nm": 0.94, "1000 T nm": 12.0}, "PBEsol": {"100 T nm": 0.71, "1000 T nm": 7.5}, "LAK": {"100 T nm": 1.0, "1000 T nm": 15.0}, "HSE06": {"100 T nm": 1.4, "1000 T nm": 25.0}, "r²SCAN with spin–orbit coupling": {"100 T nm": 0.72, "1000 T nm": 12.0}}, "in_r²SCAN_at_100_T_nm": {"field along x": {"current along x": 0.4, "current along y": 1.1, "current along z": 3.0}, "field along y": {"current along x": 1.1, "current along y": 0.4, "current along z": 3.0}, "field along z": {"current along x": 2.0, "current along y": 2.0, "current along z": 2.0}}}, "Fermi_surface": {"r²SCAN": {"rho_lambda_1e-16_ohm_m2": {"along a": 20.0, "along c": 82.5, "mean": 26.8}, "mean_speed_1e5_m_s": 4.8, "ballistic_conductance_1e15_S_m2": {"(001)": 0.127, "(100)": 0.339, "(110)": 0.324, "(101)": 0.323, "(111)": 0.318}}, "PBEsol": {"rho_lambda_1e-16_ohm_m2": {"along a": 17.3, "along c": 56.9, "mean": 22.6}, "mean_speed_1e5_m_s": 4.51, "ballistic_conductance_1e15_S_m2": {"(001)": 0.169, "(100)": 0.397, "(110)": 0.376, "(101)": 0.379, "(111)": 0.372}}, "LAK": {"rho_lambda_1e-16_ohm_m2": {"along a": 21.2, "along c": 102.0, "mean": 28.8}, "mean_speed_1e5_m_s": 4.74, "ballistic_conductance_1e15_S_m2": {"(001)": 0.112, "(100)": 0.318, "(110)": 0.304, "(101)": 0.303, "(111)": 0.298}}, "HSE06": {"rho_lambda_1e-16_ohm_m2": {"along a": 24.2, "along c": 159.0, "mean": 33.7}, "mean_speed_1e5_m_s": 5.72, "ballistic_conductance_1e15_S_m2": {"(001)": 0.0868, "(100)": 0.275, "(110)": 0.264, "(101)": 0.261, "(111)": 0.259}}, "r²SCAN with spin–orbit coupling": {"rho_lambda_1e-16_ohm_m2": {"along a": 20.4, "along c": 86.1, "mean": 27.4}, "mean_speed_1e5_m_s": 4.76, "ballistic_conductance_1e15_S_m2": {"(001)": 0.123, "(100)": 0.333, "(110)": 0.317, "(101)": 0.317, "(111)": 0.311}}}, "at_0_K": {"Hall_coefficient_1e-10_m3_C": {"r²SCAN": {"equal_mean_free_paths": {"field along a": 7.0, "field along c": -6.6, "mean": 2.46}, "equal_relaxation_times": {"field along a": 1.44, "field along c": -2.63, "mean": 0.086}}}, "largest_change_of_a_component_with_finer_meshes_and_sheets_in_r²SCAN": {"equal_mean_free_paths": {"1e-10_m3_C": 0.032, "percent_of_the_largest_component": 0.5}, "equal_relaxation_times": {"1e-10_m3_C": 0.02, "percent_of_the_largest_component": 0.8}}}, "copper_calculated_likewise": {"Hall_coefficient_at_295_K_1e-10_m3_C": {"with_the_phonons'_scattering": {"r²SCAN": -0.399, "PBEsol": -0.389, "RPBE": -0.477}, "equal_mean_free_paths": {"r²SCAN": -0.357, "PBEsol": -0.358, "LAK": -0.35, "HSE06": -0.375}, "equal_relaxation_times": {"r²SCAN": -0.452, "PBEsol": -0.453, "LAK": -0.444, "HSE06": -0.472}}, "transverse_magnetoresistance_at_100_T_nm_percent": {"r²SCAN": 0.027, "PBEsol": 0.027, "LAK": 0.027, "HSE06": 0.028}}, "structure_in_r²SCAN": {"conventional_cell": {"lengths_A": [4.2005, 4.2005, 12.4467], "angles_deg": [90.0, 90.0, 90.0]}, "primitive_vectors_A": [[4.2005, 0.0, 0.0], [0.0, 4.2005, 0.0], [0.0, 0.0, 12.4467]], "fractional_sites": [["Ba", 0.0, 0.0, 0.0], ["Nb", 0.5, 0.5, 0.5], ["Nb", 0.5, 0.5, 0.1684], ["Nb", 0.5, 0.5, 0.8316], ["Nb", 0.0, 0.5, 0.3286], ["Nb", 0.5, 0.0, 0.3286], ["Nb", 0.0, 0.5, 0.6714], ["Nb", 0.5, 0.0, 0.6714], ["O", 0.5, 0.5, 0.0], ["O", 0.0, 0.5, 0.5], ["O", 0.5, 0.0, 0.5], ["O", 0.0, 0.0, 0.3345], ["O", 0.0, 0.0, 0.6655], ["O", 0.0, 0.5, 0.1608], ["O", 0.5, 0.0, 0.1608], ["O", 0.0, 0.5, 0.8392], ["O", 0.5, 0.0, 0.8392]]}, "notes_on_the_results": {"doubts": ["In r²SCAN its bands' parts of the mean Hall coefficient for equal paths nearly cancel, so unequal scattering could change even its sign.", "In r²SCAN its ρλ differs 4.1-fold between directions, so a polycrystal's Hall coefficient can lie far from this mean."]}, "run_times": ["r²SCAN relaxation of the crystal, with a search for lower electronic states, in our DFT code (17 atoms): 130 s on 32 vCPUs (AMD EPYC).", "r²SCAN Fermi sheets at 295 K, with their orbits in a magnetic field, in our DFT code (17 atoms): 230 s on 16 vCPUs (Intel Xeon).", "r²SCAN Fermi sheets at 0 K, with their orbits in a magnetic field, in our DFT code, 2 runs (17 atoms): 51 to 154 s each on 16 vCPUs (Intel Xeon).", "PBEsol Fermi sheets at 295 K, with their orbits in a magnetic field, in our DFT code (17 atoms): 91 s on 16 vCPUs (Intel Xeon).", "LAK Fermi sheets at 295 K, with their orbits in a magnetic field, in our DFT code (17 atoms): 207 s on 16 vCPUs (AMD EPYC 9755).", "HSE06 Fermi sheets at 295 K, with their orbits in a magnetic field, in our DFT code (17 atoms): 434 s on 16 vCPUs (Intel Xeon).", "r²SCAN with spin–orbit coupling Fermi sheets at 295 K, with their orbits in a magnetic field, in our DFT code (17 atoms): 677 s on 16 vCPUs (Intel Xeon)."]}